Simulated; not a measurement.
{"formula": "CsGdMnS3", "space_group": "Cmcm", "property": "Mössbauer parameters", "of": {"nucleus": "155Gd"}, "method": {"name": "r²SCAN+rVV10", "program": "dft", "known_error": "In our tests its isomer shifts missed 17 measured ones by 0.02 mm/s on average, of a range of 0.7."}, "notes": ["The parameters are for atoms at rest. Velocities are for the γ ray of 86.5 keV. The coupling is eQVzz, for the ground level's tabulated quadrupole moment Q of +1270 mb (Stone, IAEA, INDC(NDS)-0833, 2021).", "The isomer shift is against a source in SmPd₃, from the density at the nucleus by a straight line that is fitted to the measured shifts of 17 sites. Thirteen of those sites are in closely related silicides, and none is in an oxide. In our tests on three metals, Vzz was 0.4 to 1.6 times the measured one.", "Spin–orbit coupling is left out, which can move the gradients at and beside Gd. In our tests it moved some heavy elements' by next to nothing, and Bi's in Bi₂Se₃ by over half.", "The gradients are those of the magnetic state, whose order, uneven filling of the orbitals or slight distortion can give a site a gradient or an asymmetry that the structure's symmetry forbids.", "The remaining notes are on the crystal's structure and ground state.", "Without a U, the gap in r²SCAN+rVV10 of a compound with moments on an open d shell can be several times too narrow.", "r²SCAN+rVV10 can choose the wrong magnetic order, or give one to a crystal that really has none."], "values": {"sites": {"Gd": {"isomer_shift_mm_per_s": 0.51, "quadrupole_coupling_mm_per_s": 3.56, "Vzz_1e21_V_per_m2": 8.09, "asymmetry": 0.53, "Vzz_axis": "at 75° to its shortest bond (to S)"}}}, "structure": {"cell": {"a": 4.063, "b": 15.219, "c": 10.741}, "sites": [["Cs", "4c", 0, 0.2629, 0.25], ["Gd", "4a", 0, 0, 0], ["Mn", "4c", 0, 0.5406, 0.25], ["S", "4c", 0, 0.9521, 0.25], ["S", "8f", 0, 0.3831, 0.5594]], "relaxed_in": "r²SCAN+rVV10", "starting_structure": "a calculated one from the Open Quantum Materials Database"}, "ground_state": {"method": "r²SCAN+rVV10", "program": "dft", "energy_above_hull_meV_per_atom": 0, "magnetic_order": "antiferromagnetic"}, "notes_on_the_results": {"notes": ["No hyperfine field is given, since in our tests at Eu and Gd its contact part was 3 to 8 times the whole measured field."]}, "run_times": {"this_property": ["r²SCAN+rVV10 single point with electric field gradients (24 atoms, 60 k-points, spin-polarised): 1.7 min on 16 vCPUs (AMD EPYC)."]}}